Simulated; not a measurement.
{"property": "adsorption energy", "adsorbate": "H", "adsorbate_name": "hydrogen atom", "adsorbate_formula": "H", "surface": "Co(0001), with a full layer of H in fcc hollows", "series": ["Adsorption of single atoms on Co(0001), with a full layer of H in fcc hollows, changing the element"], "definition": "The energy of the slab with one adsorbate, less those of the relaxed clean slab and the free adsorbate, so that a negative one means binding. It has no zero-point, thermal or spin–orbit term.", "method": "Plane-wave PAW DFT, with a dipole correction and Gaussian smearing of 0.2 eV, extrapolated to none. r²SCAN+rVV10 relaxed the slabs at a cutoff of 570 eV with a shifted 2×2 mesh, and their energies are single points with a shifted 3×3 mesh. rev-vdW-DF2, vdW-DF2 and RPBE each relaxed the lowest structure and its references again, with no search of its own (so a looser form may be lower in it) and with the slab scaled to its own lattice, at 510 eV (570 for vdW-DF2). The free adsorbate is in a box, at Γ with 0.01 eV of smearing. The DFT code's cutoffs are the middle of a smooth edge, and its single points have its search for lower electronic states. Its runs with the adsorbate are spin-polarised, with a free moment.", "slab": "The slab was cut from the bulk crystal, with 4 atomic layers. The lowest 2 are held at the bulk's places. Its cell has 64 Co and 16 H, and one adsorbate on one side, which is 1.19 per nm².", "search": "The learned potential PET-MAD with D3 and another learned potential proposed poses from 128 starts and 8 further moves. DFT took a few steps in 7 trials, and went on to relax 3. The search didn't look for reactions with the surface or for sites beneath it, which may lie lower. Starts were put in contact, so a barrier may lie between the gas and a structure here.", "known_errors": "This sort of face wasn't checked against measurements. On others r²SCAN+rVV10 mostly bound small adsorbates too strongly, with mean errors of 23% for atoms, radicals and CO on bare metals, 31% for other molecules there and 41% on bare conducting compounds. Against the RPA on its own structures, on Cu, Ru, Mo and TiN, r²SCAN+rVV10 bound molecules more strongly by 0.42 eV on average (44%, in 38 cases), and atoms and radicals by 0.45 eV (12%, in 17). rev-vdW-DF2 did so by 21% and 13%. In 70 random cases, two searches that were at least as thorough as this one differed by over 0.05 eV in five (by up to 1.2 eV, or about 50%), and in a sixth only one of them found a minimum with the molecule whole. So a lower structure is missed in a few per cent or more. In 25 cases, 1.3 to 2 times the area moved the energy by 0.02 eV on average (1%), and 0.19 at most. On ten metallic faces two more held layers moved CO's and O's energies by 0.06 eV on average (2%), and by 0.13 at most.", "adsorption_energy_eV": {"r²SCAN+rVV10": -1.96, "rev-vdW-DF2": -2.15, "vdW-DF2": -1.8, "RPBE": -1.87}, "agreement": "The 4 functionals agree on the sign. They span 0.35 eV, or 18% of r²SCAN+rVV10's value.", "the_same_from_half_of_H2_eV": {"r²SCAN+rVV10": 0.38, "rev-vdW-DF2": 0.28, "vdW-DF2": 0.65, "RPBE": 0.42}, "in_r²SCAN+rVV10": {"geometry": {"about": "A bond here is a distance within 0.4 Å of the sum of two covalent radii, or 0.3 Å with H.", "binding": "It is bonded to 3 Co of the surface, in a hollow with an atom of the next layer beneath it. Within the slab 3 Co–H bonds formed.", "bonds_to_the_surface": {"adsorbate H to surface Co (which had 3 H among its neighbours)": {"ang": [1.72, 1.72, 1.72], "bond_index_ICOBI": [0.19, 0.19, 0.19]}}, "height_of_its_lowest_H_over_the_outermost_Co_ang": 0.97, "largest_move_in_the_slab_but_for_H_ang": {"Co": 0.07}, "shortest_distance_to_its_periodic_images_ang": 9.85}, "parts_of_the_energy_eV": {"straining_the_slab": 0.68, "joining_the_two_in_those_shapes": -2.64}, "rVV10's_term_within_the_whole_eV": -0.05, "bader_charges_e": {"net_on_the_adsorbate's_atoms": -0.29, "at_its_closest_bonds_before_and_after": {"surface Co (which had 3 H among its neighbours)": [0.28, 0.31]}}, "work_function_clean_and_covered_eV": [4.83, 4.83], "d_band_centre_of_the_clean_site_from_the_fermi_level_eV": {"Co": -2.04}, "moments_muB": {"free_adsorbate": 1.0, "clean_slab": 113.7, "slab_with_the_adsorbate": 113.09, "of_which_on_the_adsorbate_by_hirshfeld": 0.0, "sum_of_the_slab's_atoms'_sizes_clean_and_covered": [113.7, 113.2]}, "vibrations": {"about": "Harmonic and unscaled. The slab is fixed. Modes against the surface are rough, and those under 100 cm⁻¹ aren't listed.", "adsorbed_per_cm": [1206, 914, 913], "change_of_zero_point_energy_on_adsorption_eV": 0.19}, "other_relaxed_structures": [{"binding": "It is bonded to 3 Co of the surface, in a hollow with no atom of the next layer beneath it. Within the slab 2 Co–H bonds opened.", "closest_bonds": ["adsorbate H to surface Co (which had 3 H among its neighbours), 1.58 Å", "adsorbate H to surface Co (which had 3 H among its neighbours), 1.74 Å"], "energy_from_the_same_zero_eV": -1.76}, {"binding": "It is bonded to 1 Co of the surface.", "closest_bonds": ["adsorbate H to surface Co (which had 3 H among its neighbours), 1.46 Å"], "energy_from_the_same_zero_eV": -1.76}], "structure": {"about": "In Å, from the slab's nearest atom, with z along the outward normal.", "cell_ang": [[9.853, 0.0, 0.0], [-4.927, 8.533, 0.0], [0.0, 0.0, 24.0]], "adsorbate": ["H -1.24 -0.72 0.94"], "nearest_atoms_of_the_slab": ["Co 0.00 0.00 0.00", "Co -1.25 -2.16 0.00", "Co -2.50 0.00 0.00", "H -1.25 -0.72 -1.09", "H -0.01 1.41 0.90", "H -2.48 -2.86 0.90", "H -0.02 -2.86 0.90", "H 1.22 -0.72 0.90", "H -3.71 -0.72 0.91", "H -2.48 1.41 0.91", "Co 1.22 -2.15 -0.03", "Co -1.25 2.13 -0.04", "Co -3.72 -2.14 -0.04", "Co 0.02 -1.45 -2.05", "Co -1.25 0.74 -2.05", "Co -2.51 -1.45 -2.05", "Co 2.44 -0.01 -0.04", "Co -0.02 -4.27 -0.04", "Co 1.21 2.12 -0.04", "Co -2.48 -4.27 -0.04", "Co -4.94 -0.01 -0.04", "Co -3.71 2.12 -0.04"]}}, "as_the_other_functionals_relaxed_it": {"rev-vdW-DF2": {"lattice_longer_by_percent": 0.4, "bond_from_its_H_to_Co_ang": 1.73}, "vdW-DF2": {"lattice_longer_by_percent": 3.6, "bond_from_its_H_to_Co_ang": 1.75}, "RPBE": {"lattice_longer_by_percent": 2.0, "bond_from_its_H_to_Co_ang": 1.74}}, "orbital_levels_from_the_vacuum_eV": {"about": "An empty level within 1.2 eV of the vacuum is left out.", "r²SCAN+rVV10": {"free_adsorbate": {"highest_filled": -7.98}}}, "runs_below": "They are those on the slab with its adsorbate, and any that ran out of memory. The references' had like inputs, and are left out with their warnings. The first steps were stopped after six on purpose, which the DFT code can call a failure.", "run_times": ["relaxations with a learned potential, and not DFT (81 atoms): 8 s on one shared H100.", "search for poses with the learned potential PET-MAD-S 1.6.0 and D3 (81 atoms): 223 s on 16 vCPUs (AMD EPYC).", "r²SCAN+rVV10 first steps from several poses in the DFT code, 2 runs (81 atoms): 703 to 1,460 s each on 8 vCPUs (AMD EPYC).", "r²SCAN+rVV10 forces at displaced structures, for vibrations, in the DFT code (81 atoms): 613 s on 8 vCPUs (AMD EPYC).", "r²SCAN+rVV10 single point, 3 runs (81 atoms): 280 to 554 s each on 16 vCPUs (AMD EPYC).", "rev-vdW-DF2 relaxation (81 atoms): 142 s on 8 vCPUs (AMD EPYC).", "rev-vdW-DF2 single point (81 atoms): 411 s on 16 vCPUs (Intel Xeon).", "vdW-DF2 relaxation (81 atoms): 174 s on 8 vCPUs (AMD EPYC).", "vdW-DF2 single point (81 atoms): 439 s on 16 vCPUs (Intel Xeon).", "RPBE relaxation (81 atoms): 122 s on 8 vCPUs (AMD EPYC).", "RPBE single point (81 atoms): 215 s on 16 vCPUs (Intel Xeon)."]}